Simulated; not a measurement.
{"formula": "Pt2Cu9Au", "space_group": "P4/mmm", "property": "orbital make-up of the electronic states", "method": {"name": "r²SCAN, with Löwdin's projections of the states", "program": "our DFT code", "known_error": "In our tests on 61 crystals, our DFT code and VASP agreed within 0.05 eV on a centre and 1 point on a share nine times in ten, but another choice of orbitals often changes a share by 10 to 60% of itself, and typically moves a centre by 0.1 eV, or by 0.3 for an early metal's d and 0.7 for a metal's p."}, "notes": ["Our DFT code projects the states on free atoms' orbitals, made orthogonal by Löwdin's method, and our own script averages over energy, so counts and shares are approximate.", "A shell's centre is the mean energy of the middle 80% of its filled states, over all its element's atoms, and its marks are the means around their 10% and 90% points. Its count includes its share of the bonds, so a formally empty shell has one too.", "Energies are from the Fermi level, and states are counted down to −12 eV. A shell may have gaps between its marks, so its centre is a mean and needn't be a level. Weight in a distant band can pull a mark far out, and the centre too.", "Densities of states are of both spins, and are converged to about 5%, except beside narrow peaks and in dips. Those at the Fermi level are averaged over about 0.1 eV, so beside a steep edge they take in its tail.", "These states are calculated without spin–orbit coupling, which would split Au 5d and Pt 5d."], "caution": "Some of these results are doubtful; see the notes after them.", "structure": {"cell": {"a": 3.702, "c": 11.088}, "sites": [["Pt", "2g", 0, 0, 0.3348], ["Cu", "1c", 0.5, 0.5, 0], ["Cu", "2e", 0, 0.5, 0.5], ["Cu", "2h", 0.5, 0.5, 0.3351], ["Cu", "4i", 0, 0.5, 0.1705], ["Au", "1a", 0, 0, 0]], "relaxed_in": "r²SCAN", "starting_structure": "a calculated one from the Alexandria database"}, "values": {"filled_shells": {"Pt 5d": {"electrons_per_atom": 9.3, "centre_eV": -3.19, "lower_mark_eV": -5.3, "upper_mark_eV": -0.9}, "Cu 3d": {"electrons_per_atom": 9.8, "centre_eV": -2.54, "lower_mark_eV": -4.3, "upper_mark_eV": -1.3}, "Au 5d": {"electrons_per_atom": 9.7, "centre_eV": -5.15, "lower_mark_eV": -6.3, "upper_mark_eV": -2.2}}, "states_at_the_fermi_level_per_eV_per_atom": 0.26, "mean_states_per_eV_per_atom_in_ranges_from_the_fermi_level": {"−1.5 to 0 eV": 1.19, "−0.3 to 0 eV": 0.38, "0 to 0.3 eV": 0.22, "0 to 1.5 eV": 0.23}, "shares_at_the_fermi_level_percent": {"Cu 3d": 32, "Pt 5d": 13, "Au 5d": 1, "the rest": 53}, "states_at_the_fermi_level_per_eV_per_atom_of_its_element": {"Pt 5d": 0.21, "Cu 3d": 0.11, "Au 5d": 0.047}}, "ground_state": {"method": "r²SCAN", "program": "our DFT code", "energy_above_hull_meV_per_atom": 0, "magnetic_order": "none"}, "notes_on_the_results": {"notes": ["Within 1.5 eV of the Fermi level the density of states, per eV and atom and averaged over about 0.1 eV, is highest (2.72) at the lower end of that range. Within 1.5 eV of the Fermi level it is lowest (0.19) at +0.45 eV.", "The rest of the states lies in shells that aren't named, such as most elements' outer s, or in no orbital, as between the atoms. At the Fermi level it is so large that the named shells are a poor description. Most metals' empty p shells aren't projected on, so their neighbours' counts and shares take in part of that weight."]}, "run_times": {"this_property": ["Our DFT code, r²SCAN single point with density of states (12 atoms, 400 k-points, 1,944-point k-mesh for the density of states): 21 s on 16 vCPUs (AMD EPYC)."]}}